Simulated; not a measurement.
{"formula": "WO3", "space_group": "P6_3cm", "property": "piezoelectric response", "method": {"name": "r²SCAN, from the Berry phases and stresses of strained cells, the Born charges and the vibrations at Γ, at 0 K", "program": "dft", "known_error": "In our tests of r²SCAN on three crystals like wurtzite, d₃₃ was 2 to 20% from the measured one, and a soft crystal's coefficients, or those whose electrons' and atoms' parts largely cancel, can be much further off."}, "notes": ["The values leave out spin–orbit coupling.", "The remaining notes are on the crystal's structure and ground state.", "The gap in r²SCAN is typically 20 to 30% too narrow, by our tests.", "With spin–orbit coupling a gap in r²SCAN is usually too narrow, so it needn't be nearer the real one than the gap without."], "caution": "The crystal's structure or ground state is in some doubt; see the notes after the results.", "structure": {"cell": {"a": 7.385, "c": 7.674}, "sites": [["W", "6c", 0.471, 0, 0], ["O", "6c", 0.4969, 0, 0.2303], ["O", "12d", 0.2086, 0.4253, 0.4775]], "relaxed_in": "r²SCAN", "starting_structure": "a calculated one from the Materials Project"}, "values": {"largest_longitudinal_e_C_per_m2": null, "largest_longitudinal_d_pC_per_N": null, "largest_shear_d_pC_per_N": null, "size_of_hydrostatic_d_pC_per_N": null, "largest_longitudinal_g_mV_m_per_N": null, "largest_thickness_coupling_k2_percent": null, "largest_shear_thickness_coupling_k2_percent": null, "largest_clamped_film_e31f_C_per_m2": null, "largest_harvesting_figure_GPa": null, "e_C_per_m2": null, "d_pC_per_N": null}, "ground_state": {"method": "r²SCAN", "program": "dft", "energy_above_hull_meV_per_atom": 11, "magnetic_order": "none"}, "notes_on_the_results": {"notes": ["No reliable coefficients were found. A vibration at Γ is imaginary, at 35i cm⁻¹, so in r²SCAN the crystal would distort, unless zero-point motion or heat holds it. The response to a strain is given only at a minimum. That vibration's kinetic energy is 96% O. Moving the atoms along the vibration at 35i cm⁻¹ would lower the space group to P6_3.", "The remaining notes are on the crystal's structure and ground state.", "The crystal lies 11 meV per atom above another structure of this formula, a measured one (COD 2106293) in space group P-1."]}, "run_times": {"this_property": ["r²SCAN DFPT Γ-point phonons, permittivity and Born charges with their ground state (24 atoms, 4×4×4 k-mesh, further k-points of its own for the field's response): 1.7 min on 16 vCPUs (AMD EPYC)."]}}